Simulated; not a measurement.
{"material": "amorphous Si₀.₆Tb₀.₄O₁.₈ on monolayer WS₂", "family": "amorphous insulators on monolayer channels", "design": {"channel": "WS2", "host": "Si", "guest": "Tb", "share": 0.4, "nitrogen": 0}, "what": "one cell of amorphous Si₀.₆Tb₀.₄O₁.₈", "formula": "Tb16O72Si24", "method": "Quenched from the melt with the learned potential PET-MAD, which also gave the vibrations, and relaxed with its cell in r²SCAN (our DFT code). The gap with vibrations is from one snapshot, so its difference from the gap at rest is noisy. A gap is at Γ. It passes over one filled level for every 20 anions, and up to as many empty ones that are spread over fewer than ten atoms. The optical permittivity is from r²SCAN in VASP.", "check_against_measurements": {"summary": "This method failed its check, against 20 barriers for holes by photoemission on MoS₂ and WS₂ of one or more layers. A change of insulator was 1.31 eV off (root mean square), where 0.5 was allowed and predicting no change gives 1.28. The values were 1.0 eV off, and the worst, one each of TiO₂ and ZnO, 2.5 eV. Three changes of channel on silica were 0.95 eV off, against 0.57. Six conduction edges by internal photoemission were from 0.4 eV too low to 1.4 eV too high. These figures are from before hydrogen was tethered to the anions in the melt. The channel's gap, which the barrier for electrons subtracts, is unchecked, as are the density, the permittivity and the bonds.", "properties": {}}, "known_limit": "Where our DFT code holds a lanthanide's 4f shell in the core, it uses pslibrary's PAW files with an added f projector. That projector was set by agreement with VASP, so a repeat in VASP isn't wholly independent.", "caveats": ["The learned potential treated Tb as Y. DFT has Tb with its 4f shell in the core, so the edges leave out any 4f levels.", "By our own rule, a cell is partly crystallised if its cations' strongest Bragg peak is over half a perfect crystal's. Glassy ones have 0.15 to 0.4 of it, and some lie between.", "The hybrid's gaps of these glasses can miss those of real films by about 2 eV either way. Silica's is 9.9 eV against a measured 8.9 (Afanas'ev and Stesmans, 2000)."], "quench_ps": 13.8, "partly_crystallised": false, "density_g_cm3": 4.783, "optical_permittivity_zz": 2.903, "gap_ev": {"r2scan": 5.1, "hse06": 6.186, "dielectric_dependent_pbe0": 7.851, "dielectric_dependent_pbe0_with_vibrations": 7.425}, "cations": {"Si": {"anions_around": 4.0, "median_bond_angstrom": 1.627}, "Tb": {"anions_around": 7.0, "median_bond_angstrom": 2.375}}, "largest_force_left_ev_angstrom": 0.048, "structure_from_learned_potential": {"lattice_angstrom": [[11.653, 0.0, 0.0], [0.0, 11.653, 0.0], [0.0, 0.0, 11.653]], "sites_fractional": [["Si", 0.1464, 0.1773, 0.239], ["O", 0.0272, 0.0545, 0.6234], ["Tb", 0.1996, 0.9803, 0.0164], ["O", 0.4608, 0.5341, 0.4215], ["Tb", 0.8158, 0.6561, 0.8025], ["Si", 0.5944, 0.0245, 0.3262], ["Si", 0.2537, 0.3853, 0.9335], ["O", 0.2139, 0.6211, 0.8042], ["O", 0.5015, 0.3865, 0.5926], ["O", 0.9269, 0.7062, 0.1166], ["O", 0.6885, 0.2256, 0.7689], ["Si", 0.4418, 0.2258, 0.0001], ["Tb", 0.6787, 0.2292, 0.5707], ["O", 0.6843, 0.7658, 0.8779], ["O", 0.2776, 0.9742, 0.4347], ["O", 0.9451, 0.2266, 0.9048], ["O", 0.2051, 0.5238, 0.3682], ["Tb", 0.3574, 0.2954, 0.6587], ["O", 0.2662, 0.9206, 0.212], ["Si", 0.4698, 0.5718, 0.2829], ["O", 0.8638, 0.2341, 0.475], ["O", 0.2022, 0.3874, 0.5598], ["Si", 0.7786, 0.5072, 0.5558], ["Si", 0.9019, 0.7751, 0.2349], ["O", 0.8871, 0.9112, 0.2011], ["O", 0.7873, 0.0304, 0.6223], ["O", 0.4708, 0.6965, 0.6924], ["O", 0.1266, 0.8984, 0.849], ["O", 0.3514, 0.9485, 0.8603], ["O", 0.8335, 0.6229, 0.6052], ["Tb", 0.8676, 0.0936, 0.3156], ["Tb", 0.8182, 0.3557, 0.8305], ["O", 0.2461, 0.1586, 0.6093], ["O", 0.6726, 0.8316, 0.547], ["O", 0.0064, 0.7529, 0.3198], ["Si", 0.9149, 0.9821, 0.6666], ["Si", 0.5523, 0.4454, 0.4814], ["O", 0.991, 0.9415, 0.0081], ["Tb", 0.3424, 0.7648, 0.7888], ["O", 0.0597, 0.2868, 0.7221], ["O", 0.7872, 0.3324, 0.0333], ["O", 0.9178, 0.989, 0.8057], ["Tb", 0.2006, 0.0182, 0.717], ["Si", 0.4648, 0.9912, 0.9279], ["O", 0.3545, 0.628, 0.2319], ["O", 0.2741, 0.1416, 0.2817], ["Si", 0.9898, 0.89, 0.8741], ["Si", 0.1324, 0.4697, 0.4695], ["Tb", 0.0855, 0.2116, 0.5364], ["Tb", 0.1009, 0.4829, 0.7244], ["O", 0.9283, 0.4847, 0.0908], ["Si", 0.2009, 0.6325, 0.943], ["O", 0.6736, 0.1231, 0.2701], ["O", 0.0661, 0.6093, 0.9656], ["Tb", 0.2658, 0.4558, 0.1962], ["Si", 0.32, 0.0105, 0.3059], ["Si", 0.8968, 0.347, 0.3959], ["O", 0.4701, 0.2476, 0.8615], ["Si", 0.276, 0.8496, 0.5016], ["O", 0.4736, 0.4479, 0.2211], ["O", 0.373, 0.7724, 0.4406], ["O", 0.2628, 0.747, 0.9826], ["O", 0.6259, 0.893, 0.2885], ["O", 0.51, 0.1667, 0.6582], ["O", 0.2625, 0.5107, 0.9981], ["O", 0.7588, 0.938, 0.0128], ["O", 0.5686, 0.6713, 0.296], ["O", 0.7635, 0.3957, 0.6373], ["O", 0.8371, 0.9461, 0.4253], ["O", 0.5303, 0.891, 0.9955], ["O", 0.3287, 0.3075, 0.0221], ["O", 0.5436, 0.2517, 0.0816], ["O", 0.784, 0.7323, 0.2955], ["O", 0.1556, 0.7858, 0.4736], ["Tb", 0.9633, 0.2764, 0.0912], ["O", 0.5639, 0.0485, 0.8501], ["O", 0.9391, 0.7663, 0.8642], ["Tb", 0.5326, 0.713, 0.5296], ["Tb", 0.9713, 0.7297, 0.5066], ["O", 0.1192, 0.3433, 0.9394], ["O", 0.931, 0.8503, 0.6323], ["O", 0.0558, 0.1446, 0.3421], ["O", 0.6466, 0.5458, 0.519], ["O", 0.7068, 0.4956, 0.1644], ["O", 0.8382, 0.467, 0.4348], ["O", 0.76, 0.5222, 0.9304], ["O", 0.6168, 0.3438, 0.4111], ["O", 0.2802, 0.3907, 0.8005], ["O", 0.663, 0.7581, 0.1072], ["O", 0.1149, 0.1164, 0.1177], ["Si", 0.0111, 0.5984, 0.092], ["Si", 0.6619, 0.836, 0.9905], ["O", 0.287, 0.8703, 0.6382], ["O", 0.0343, 0.373, 0.4239], ["O", 0.8761, 0.1086, 0.1217], ["O", 0.4013, 0.0889, 0.0117], ["Si", 0.5634, 0.1708, 0.7856], ["O", 0.9331, 0.4945, 0.7834], ["Si", 0.8734, 0.9788, 0.0773], ["Si", 0.7852, 0.4717, 0.0569], ["Tb", 0.6436, 0.3257, 0.2137], ["Si", 0.0718, 0.2357, 0.8511], ["O", 0.1202, 0.5914, 0.176], ["O", 0.632, 0.0402, 0.4653], ["O", 0.1611, 0.131, 0.8684], ["O", 0.1376, 0.3139, 0.207], ["Si", 0.7327, 0.9488, 0.5157], ["O", 0.4581, 0.0329, 0.3076], ["O", 0.8659, 0.3035, 0.2678], ["Tb", 0.2068, 0.7237, 0.2961], ["Si", 0.6576, 0.7648, 0.244], ["O", 0.0673, 0.5629, 0.5502]]}, "structure_after_r2scan": {"lattice_angstrom": [[11.426, -0.057, -0.16], [-0.057, 11.243, 0.096], [-0.16, 0.096, 11.811]], "sites_fractional": [["Si", 0.1411, 0.1754, 0.246], ["O", 0.0116, 0.05, 0.6407], ["Tb", 0.1892, 0.9779, 0.0191], ["O", 0.4536, 0.5172, 0.4055], ["Tb", 0.7977, 0.6717, 0.7761], ["Si", 0.6002, 0.0161, 0.316], ["Si", 0.262, 0.406, 0.9333], ["O", 0.2658, 0.6769, 0.8323], ["O", 0.5064, 0.3596, 0.5752], ["O", 0.9507, 0.7197, 0.1192], ["O", 0.6891, 0.2226, 0.7698], ["Si", 0.4424, 0.2274, 0.9942], ["Tb", 0.6709, 0.2206, 0.57], ["O", 0.6319, 0.7737, 0.873], ["O", 0.2926, 0.9813, 0.4383], ["O", 0.9496, 0.2297, 0.903], ["O", 0.2083, 0.5207, 0.3616], ["Tb", 0.3567, 0.2915, 0.669], ["O", 0.261, 0.9296, 0.2183], ["Si", 0.4773, 0.5582, 0.2704], ["O", 0.8649, 0.2281, 0.4716], ["O", 0.2103, 0.3913, 0.5642], ["Si", 0.7787, 0.5091, 0.5413], ["Si", 0.9189, 0.7746, 0.2393], ["O", 0.8825, 0.9131, 0.2088], ["O", 0.7721, 0.027, 0.6246], ["O", 0.4903, 0.6368, 0.6681], ["O", 0.1004, 0.8876, 0.857], ["O", 0.3458, 0.9328, 0.8634], ["O", 0.8348, 0.6303, 0.5856], ["Tb", 0.8688, 0.0874, 0.3238], ["Tb", 0.8244, 0.362, 0.8185], ["O", 0.2414, 0.1449, 0.6287], ["O", 0.6536, 0.8225, 0.5553], ["O", 0.0271, 0.7663, 0.3282], ["Si", 0.8973, 0.9804, 0.6853], ["Si", 0.5517, 0.4309, 0.4678], ["O", 0.9793, 0.948, 0.0169], ["Tb", 0.4378, 0.7562, 0.784], ["O", 0.0609, 0.303, 0.7262], ["O", 0.7815, 0.3351, 0.0186], ["O", 0.8911, 0.9938, 0.8205], ["Tb", 0.2016, 0.9789, 0.7193], ["Si", 0.4523, 0.9876, 0.938], ["O", 0.3657, 0.6243, 0.2171], ["O", 0.2779, 0.1553, 0.2855], ["Si", 0.9642, 0.8891, 0.8891], ["Si", 0.1409, 0.4756, 0.4696], ["Tb", 0.0823, 0.2076, 0.55], ["Tb", 0.1085, 0.5063, 0.7259], ["O", 0.9227, 0.4968, 0.0585], ["Si", 0.217, 0.6653, 0.9583], ["O", 0.6793, 0.1161, 0.2591], ["O", 0.0784, 0.6251, 0.9488], ["Tb", 0.2639, 0.4449, 0.1962], ["Si", 0.3226, 0.0185, 0.309], ["Si", 0.8989, 0.3465, 0.3936], ["O", 0.4673, 0.2457, 0.856], ["Si", 0.2802, 0.8573, 0.5131], ["O", 0.4804, 0.432, 0.2106], ["O", 0.3235, 0.7547, 0.4293], ["O", 0.2314, 0.7706, 0.0487], ["O", 0.6338, 0.8798, 0.2845], ["O", 0.5076, 0.1475, 0.6644], ["O", 0.2746, 0.5305, 0.0031], ["O", 0.7464, 0.9381, 0.0169], ["O", 0.5796, 0.6571, 0.296], ["O", 0.7691, 0.3949, 0.6268], ["O", 0.8443, 0.9208, 0.4449], ["O", 0.5151, 0.8902, 0.0199], ["O", 0.3377, 0.3199, 0.0197], ["O", 0.5537, 0.2382, 0.0705], ["O", 0.8002, 0.7163, 0.2895], ["O", 0.1478, 0.8509, 0.5606], ["Tb", 0.9619, 0.281, 0.0865], ["O", 0.5596, 0.0399, 0.8644], ["O", 0.8935, 0.7683, 0.8961], ["Tb", 0.509, 0.7032, 0.5079], ["Tb", 0.9758, 0.7562, 0.5151], ["O", 0.128, 0.3517, 0.9389], ["O", 0.9025, 0.8382, 0.6656], ["O", 0.0598, 0.1344, 0.3517], ["O", 0.6419, 0.5406, 0.5046], ["O", 0.7041, 0.5039, 0.1422], ["O", 0.8369, 0.4696, 0.4235], ["O", 0.7445, 0.5277, 0.9055], ["O", 0.6217, 0.3326, 0.399], ["O", 0.2869, 0.4152, 0.802], ["O", 0.6661, 0.7447, 0.103], ["O", 0.1083, 0.114, 0.1264], ["Si", 0.0168, 0.6048, 0.0712], ["Si", 0.6459, 0.8348, 0.9952], ["O", 0.3624, 0.8606, 0.6289], ["O", 0.0367, 0.3745, 0.4318], ["O", 0.8653, 0.1157, 0.1277], ["O", 0.3857, 0.0908, 0.0091], ["Si", 0.5641, 0.1616, 0.789], ["O", 0.9338, 0.5209, 0.7721], ["Si", 0.8624, 0.983, 0.0847], ["Si", 0.7752, 0.4794, 0.0329], ["Tb", 0.6539, 0.3213, 0.2022], ["Si", 0.0781, 0.2394, 0.8512], ["O", 0.1198, 0.576, 0.1622], ["O", 0.6401, 0.0331, 0.4525], ["O", 0.1623, 0.1261, 0.8644], ["O", 0.1224, 0.3149, 0.212], ["Si", 0.7283, 0.9354, 0.5202], ["O", 0.4627, 0.0291, 0.2976], ["O", 0.8683, 0.3042, 0.266], ["Tb", 0.2176, 0.7327, 0.2565], ["Si", 0.6706, 0.7498, 0.2387], ["O", 0.0826, 0.5792, 0.546]]}, "run_times": ["r²SCAN and HSE06 on the channel in our DFT code, 2 runs (3 to 12 atoms): 22 to 28 s each on 16 vCPUs (AMD EPYC, Intel Xeon).", "melt, quench and vibrations of the glass with PET-MAD, 6 runs (112 atoms): 1,760 to 2,272 s each on 4 vCPUs (AMD EPYC, Intel Xeon).", "r²SCAN relaxation of the glass in our DFT code, 6 runs (112 atoms): 105 to 449 s each on 16 vCPUs (AMD EPYC, Intel Xeon).", "levels of the glass in our DFT code, once with HSE06 and twice with dielectric-dependent PBE0, 6 runs (112 atoms): 232 to 529 s each on 16 vCPUs (AMD EPYC, Intel Xeon).", "melt and quench of the film with PET-MAD, 16 runs (124 atoms): 1,040 to 4,933 s each on 4 vCPUs (AMD EPYC, Intel Xeon).", "relaxation of the sheet on the film with PET-MAD and D3, 16 runs (160 atoms): 317 to 821 s each on 4 vCPUs (AMD EPYC, Intel Xeon).", "r²SCAN+rVV10 relaxation of the stack in our DFT code, 16 runs (160 atoms): 62 to 259 s each on 16 vCPUs (AMD EPYC, Intel Xeon)."]}